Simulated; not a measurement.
{"property": "capture of carriers at a defect's level", "host": "wurtzite GaN", "formula": "GaN", "space_group": "P6_3mc", "defect": "N on a site of Ga", "symbol": "N_Ga", "level": "(+2/+1)", "series": ["Capture at the levels of N_Ga in wurtzite GaN", "Capture at the (+2/+1) level of N_Ga in wurtzite GaN, alone and with a neighbouring defect", "Capture at the (+2/+1) level of defects on a site of Ga in wurtzite GaN", "Capture at the (+2/+1) level of N on a cation's site, in several hosts"], "method": "Every value is calculated by DFT, and not measured, in our plane-wave PAW DFT code. Each is under its method's name: the screened hybrid HSE06; DD-r²SCAN, which is r²SCAN with a share of 1/ε∞ = 0.184 of unscreened exact exchange; the middle-range hybrid HISS; or plain r²SCAN, whose gap is too narrow. The cell has 156 sites, on r²SCAN's lattice, with one mean-value k-point and smooth cutoffs centred on 480 eV (HSE06 and HISS) and 510 eV (DD-r²SCAN and r²SCAN). Each charge's start came from a search of many sites, shapes and spins in r²SCAN and HSE06. HSE06 relaxed those starts. To find two states that a downhill path joins, one charge's structure is then given the other charge and relaxed. Each method relaxed both states at those spins, and followed each along the line through the minima, with closed shells kept unpolarised. Lower electronic states were searched for at both minima's structures, and not at the other points. The points take a looser SCF tolerance than the default, which moved a test's energy by under 0.2 meV. Where the carrier leaves its orbital on the defect, the difference of the two curves is extended as a straight line. Levels have Kumagai and Oba's correction (Phys. Rev. B 89, 195205), and count from that method's own band edges. The ions beyond the cell are added, as a second vibration that a point charge displaces, to the relaxation energies, Huang–Rhys factors, light, barriers and cross-sections. Cross-sections follow Alkauskas, Yan and Van de Walle (Phys. Rev. B 90, 075202), on each method's anharmonic curves. All take HSE06's electron–phonon coupling with the bands within 26 meV of the edge, uncorrected for the cell's charge, and a point charge's Sommerfeld factor at HSE06's harmonic mean mass. That analysis is by our own code. There is no spin–orbit coupling, dispersion term, vibrational entropy or narrowing of the gap by vibrations.", "lab_check": {"result": "This kind missed most of the marks that were set before it was compared with measurements. Only its levels passed. The figures are HSE06's, mostly for Si, Ge and GaN, and no gate oxide or silicon nitride was checked.", "levels": "Passed in HSE06 and DD-r²SCAN, and missed in the other two. 55 of 57 were found, and missed by 0.13 eV on average (10% of the gap), and by up to 0.67. DD-r²SCAN's missed by 0.13, HISS's by 0.18 and r²SCAN's by 0.28. Differences within a host missed by 0.14 eV, which is 90% of their mean size, though those over 0.2 eV had the right sign in 93% of pairs. The only three in oxides (Ga₂O₃ and ZnO) were all about 0.4 eV too shallow (34 to 71% of their depth). HSE06's gaps of GaN and AlN are 8% too narrow, and the other hybrids' 5 to 16% too wide. Oxides' gaps may be further off.", "relaxation_energies": "Missed. 20 were too large by 0.17 eV on average (53% of the measured mean), as an offset and not a factor, and the other hybrids' were larger still. In GaN about 0.07 eV of that comes from how the measured ones are defined. Changes within a host were good to 28%, and those over 0.1 eV had the right sign in 96% of pairs. Ten phonon energies were 37% too low, largely as they leave out the ions beyond the cell.", "light": "Missed. All 16 energies were too low, by 0.45 eV on average (17%; DD-r²SCAN's missed by 12% and HISS's by 11%) and by up to 1.3 in ZnO, though changes over 0.2 eV within a host all had the right sign. Ten widths in GaN were within 11% on average, but their order was unreliable.", "cross_sections": "Missed badly. 30 of 44 got a value. The 16 that release under three times their relaxation energy were off by a median factor of 10, and by up to 10⁵. The other 14 were off by a median factor of about 6,000, and by up to 10¹⁰ or more, nearly all too low, as were all 7 at attractive centres.", "barriers": "Missed. The cross-sections' own had a value for only 11, which missed by 0.02 eV on average, or as much as their size. Of the 16 classical barriers on the curves, 8 were under 0.1 eV, and the rest were 0.12 to 2.3 eV. So a high barrier or a small cross-section here doesn't show that the real capture is slow."}, "known_error": "A random sample, of 69 levels of 25 defects, was repeated in HSE06 in a cell about twice as large, at one k-point. In gaps over 2 eV the levels moved by 0.3% of the gap on average, the relaxation energies by 1.5% of their mean and the barriers by 5% of theirs. In narrower gaps those were 1.3%, 7% and 27%, the last mostly in a few cases. Cross-sections typically moved under twofold, but at worst by over 10⁵ (in Ge). By the later, fuller set of those repeats, about one in nine distances between the minima, and one in seven Huang–Rhys factors, moved by 10% or more. Searching 26 crossings in all coordinates changed their barriers by about 20% of their mean, and lowered 5 by over 0.1 eV. In a small cell, VASP's HSE06 repeated 172 sums of the two relaxation energies to 0.3% of their mean in the wider gaps, and to 0.5% in the narrower. In one more it ended in another electronic state, and was 55% higher. A barrier that rests on an extended curve is rough. Searching 47 defects again, with three times the random moves, found a state that was over 0.1 eV lower at 5 of their 154 stable charges (3%), all in oxides.", "definitions": "Q is the mass-weighted distance along the straight line from the higher charge's minimum (x = 0) to the lower's (x = 1). A charge's relaxation energy is its energy at the other's structure above its own minimum. Its phonon energy is from the cell's curvature along Q about that minimum, and its Huang–Rhys factor counts the phonons in its relaxation. A barrier on the curves is the least classical energy at which the two states meet, with the carrier at its band's edge. Tunnelling or a crossing off the line can make a real activation energy far lower, and a repulsive centre's field adds to it. Marcus's is (released − λ)²/4λ, for the mean relaxation energy λ, where the two are within twofold. A capture is inverted if it releases more than the final charge's relaxation energy. Light's energies are vertical ones, between the level and that band's edge. They're given where they lie in the gap and both charges keep the carrier on the defect, and don't show that it glows. A width is at half height, for a Gaussian. It takes one vibration along the line for all those in the cell, and so is narrower than they would give wherever soft and stiff ones both take part. A cross-section is for direct capture by many phonons alone, into one final structure, and is the coefficient over √(3kT/m), with the density-of-states mass. It leaves out capture through excited or hydrogen-like states, other vibrations, Auger capture and light, so a real one can be far larger. The carrier is taken to be in its band, though many oxides trap holes by themselves. A host's atom between the sites, with an empty site beside it, has sometimes just swung aside by about 1 Å, with its bonds whole. A small v is a vacancy.", "notes_with_values_in_HSE06_unless_they_name_another_method": ["Some of these results are doubtful; see the notes after them."], "band_gap_eV": {"HSE06": 3.21, "DD-r²SCAN": 3.69, "HISS": 4.06, "r²SCAN": 2.36}, "level_above_valence_band_eV": {"HSE06": 1.03, "DD-r²SCAN": 1.18, "HISS": 1.32, "r²SCAN": 0.42}, "distance_between_the_minima_u½Å": {"HSE06": 3.58, "DD-r²SCAN": 3.59, "HISS": 3.62, "r²SCAN": 3.73}, "longest_move_of_an_atom_Å": {"HSE06": 0.34, "DD-r²SCAN": 0.34, "HISS": 0.34, "r²SCAN": 0.33}, "part_of_each_relaxation_energy_from_ions_beyond_the_cell_eV": 0.14, "states": [{"charge": 2, "net_spin_μB": 0, "structure_in_HSE06": "One N lies 0.70 Å from a 4-fold site of Ga, with 3 N at 1.29 to 1.39 Å. Of the host's other atoms, these have drawn apart: Ga–N from 1.95 to 2.87 Å.", "relaxation_energy_eV": {"HSE06": 0.81, "DD-r²SCAN": 0.84, "HISS": 1.04, "r²SCAN": 0.61}, "phonon_energy_meV": {"HSE06": 26, "DD-r²SCAN": 27, "HISS": 28, "r²SCAN": 27}, "Huang_Rhys_factor": {"HSE06": 27.0, "DD-r²SCAN": 27.0, "HISS": 33.0, "r²SCAN": 19.0}}, {"charge": 1, "net_spin_μB": 1, "structure_in_HSE06": "One N lies 0.51 Å from a 4-fold site of Ga, with 3 N at 1.43 to 1.44 Å.", "relaxation_energy_eV": {"HSE06": 0.91, "DD-r²SCAN": 0.94, "HISS": 1.0, "r²SCAN": 0.84}, "phonon_energy_meV": {"HSE06": 24, "DD-r²SCAN": 24, "HISS": 24, "r²SCAN": 23}, "Huang_Rhys_factor": {"HSE06": 34.0, "DD-r²SCAN": 34.0, "HISS": 37.0, "r²SCAN": 31.0}}], "electron_capture": {"reaction": "N_Ga(+2) + e⁻ → N_Ga(+1)", "centre": "attractive", "energy_released_eV": {"HSE06": 2.19, "DD-r²SCAN": 2.51, "HISS": 2.74, "r²SCAN": 1.94}, "Marcus's_barrier_eV": {"HSE06": 0.51, "DD-r²SCAN": 0.73, "HISS": 0.73, "r²SCAN": 0.51}, "emitted_light_eV": {"HSE06": 1.28, "DD-r²SCAN": 1.56, "HISS": 1.74, "r²SCAN": 1.1}, "its_width_at_0_K_eV": {"HSE06": 0.4, "DD-r²SCAN": 0.41, "HISS": 0.42, "r²SCAN": 0.4}, "absorbed_light_that_frees_the_carrier_eV": {"HSE06": 2.99, "DD-r²SCAN": 3.35, "HISS": 3.78}, "doubts_on_the_cross_section": "An attractive centre often captures much faster through its hydrogen-like states.", "direct_multiphonon_cross_section_at_300_K_cm²": {"HSE06": 1.8e-19, "DD-r²SCAN": 9.2e-22, "HISS": 5.7e-23, "r²SCAN": 1.8e-18}, "its_range_among_the_hybrids_in_decades": 3.5, "in_HSE06": {"coupling_eV_per_u½Å": 0.024, "coupling_taken_at": "N_Ga(+1)", "Sommerfeld_factor_at_300_K": 15.0, "coefficient_at_300_K_cm³_per_s": 4.8e-12, "cross_section_cm²": {"150 K": 3.8e-20, "450 K": 9.9e-19}, "its_activation_energy_near_300_K_eV": 0.09}}, "hole_capture": {"reaction": "N_Ga(+1) + h⁺ → N_Ga(+2)", "centre": "repulsive", "energy_released_eV": {"HSE06": 1.03, "DD-r²SCAN": 1.18, "HISS": 1.32, "r²SCAN": 0.42}, "barrier_on_the_curves_eV": {"HSE06": 0.03, "DD-r²SCAN": 0.08, "HISS": 0.03, "r²SCAN": 0.02}, "Marcus's_barrier_eV": {"HSE06": 0.01, "DD-r²SCAN": 0.02, "HISS": 0.02, "r²SCAN": 0.03}, "emitted_light_eV": {"HSE06": 0.22, "DD-r²SCAN": 0.34, "HISS": 0.28}, "absorbed_light_that_frees_the_carrier_eV": {"HSE06": 1.94, "DD-r²SCAN": 2.13, "HISS": 2.32, "r²SCAN": 1.26}, "doubts_on_the_cross_section": "With the coupling at N_Ga(+1) instead, HSE06 gives 3.5e-19 cm².", "direct_multiphonon_cross_section_at_300_K_cm²": {"HSE06": 2.8e-16, "DD-r²SCAN": 9.9e-17, "HISS": 2.4e-16, "r²SCAN": 3.3e-16}, "its_range_among_the_hybrids_in_decades": 0.5, "in_HSE06": {"coupling_eV_per_u½Å": 0.047, "coupling_taken_at": "N_Ga(+2)", "Sommerfeld_factor_at_300_K": 0.0056, "coefficient_at_300_K_cm³_per_s": 2.8e-09, "cross_section_cm²": {"150 K": 5.2e-17, "450 K": 6.2e-16}, "its_activation_energy_near_300_K_eV": 0.05}}, "agreement_between_methods": {"the_level_lies": {"in the gap's lower half": "HSE06, DD-r²SCAN, HISS and r²SCAN"}, "the_lower_barrier_on_the_curves_is": {"the hole's": "HSE06, DD-r²SCAN, HISS and r²SCAN"}, "the_electron's_capture_is": {"inverted": "HSE06, DD-r²SCAN, HISS and r²SCAN"}, "the_hole's_capture_is": {"inverted": "HSE06, DD-r²SCAN and HISS", "not inverted": "r²SCAN"}, "range_of_λ_among_the_hybrids_as_percent_of_its_mean": 17}, "atoms_in_HSE06": {"orbital_that_takes_the_carrier": "By Löwdin's projections at x = 0.5 and one k-point, which can make like atoms differ, it has 33% on N1 (mostly p), 15% on N2 (mostly p), 8% on N4 (mostly p) and 8% on N3 (mostly p), and 4% on the half of the atoms that is furthest from the defect.", "bonds_and_near_distances_that_change_most_Å_from_+2_to_+1": ["Ga3–N2 2.866 → 2.257", "N1–N2 1.287 → 1.429", "Ga2–N3 2.254 → 2.158", "Ga1–N4 2.252 → 2.162", "Ga3–N6 1.897 → 1.982", "N3–N1 1.389 → 1.436"], "columns": "atom | place at x = 0, in Å from the defect's middle | move to x = 1, in Å | moments at x = 0 and 1, in μB | Bader charges likewise", "nearest_atoms": ["N1 | 0.00 0.00 0.00 | 0.17 0.10 0.01 | 0.00 0.46 | 0.12 0.07", "N2 | 0.21 0.12 1.26 | 0.20 0.12 0.15 | 0.00 0.08 | -0.73 -1.00", "N4 | -0.81 0.92 -0.65 | 0.01 0.04 0.05 | 0.00 0.08 | -0.93 -1.01", "N5 | 2.29 1.33 -0.83 | 0.03 0.02 -0.01 | 0.00 0.05 | -1.66 -1.64", "Ga1 | -0.92 3.10 -0.11 | 0.01 -0.04 0.00 | 0.00 0.01 | 1.68 1.68", "Ga2 | 2.23 -2.35 -0.12 | -0.03 0.04 0.00 | 0.00 0.01 | 1.68 1.68", "Ga3 | 2.46 1.42 2.48 | -0.25 -0.14 -0.18 | 0.00 0.03 | 1.62 1.66", "N6 | 2.19 1.26 4.36 | -0.03 -0.02 -0.07 | 0.00 0.00 | -1.67 -1.67"]}, "curves_in_HSE06": {"columns": "x | Q in u½Å | the cell's energy in eV above its own minimum, of N_Ga(+2) | of N_Ga(+1). Brackets mark a point that the curve leaves out, as one charge's electrons are changing their state there or before it, and a dash one that wasn't obtained.", "points": ["-1.33 | -4.75 | 2.627 | –", "-1.01 | -3.62 | 1.424 | (3.598)", "-0.69 | -2.49 | 0.626 | 2.432", "-0.39 | -1.39 | 0.181 | 1.553", "0.00 | 0.00 | 0.000 | 0.767", "0.25 | 0.89 | 0.061 | 0.426", "0.50 | 1.79 | 0.218 | 0.191", "0.75 | 2.68 | 0.426 | 0.050", "1.00 | 3.58 | 0.662 | 0.000", "1.43 | 5.10 | 1.222 | 0.201", "1.70 | 6.09 | 1.900 | 0.693", "1.92 | 6.85 | 2.843 | 1.495", "2.10 | 7.51 | 4.169 | 2.702"]}, "host_crystal": {"primitive_cell_Å": ["3.1839 0.0000 0.0000", "-1.5920 2.7574 0.0000", "0.0000 0.0000 5.1846"], "supercell_matrix": [[3, -1, 1], [-2, -3, 2], [1, -2, -2]], "nearest_image_Å": 12.6, "means_over_directions_in_r²SCAN": {"optical_permittivity": 5.43, "static_permittivity": 9.95, "mean_longitudinal_optical_phonon_meV": 91}, "masses_of_one_band_and_valley_in_HSE06": {"electron": {"density_of_states": 0.2, "harmonic_mean": 0.2}, "hole": {"density_of_states": 1.4, "harmonic_mean": 0.51}}}, "notes_on_the_results": {"notes_with_values_in_HSE06_unless_they_name_another_method": ["At the other charge's structure N_Ga(+2) has a lower electronic state than the one whose values are given: by 0.11 eV in DD-r²SCAN (net spin 0 μB) and 0.19 eV in HISS (net spin 0 μB).", "This N_Ga(+1) lies 0.03 eV above the lowest that was found at that charge. The level between the two charges' lowest states is at 1.00 eV from the valence band's edge."]}, "run_times": ["HSE06 relaxation and search for lower electronic states in our DFT code, 3 runs (156 atoms): 18 to 26 s each on one H200.", "HSE06 in our DFT code: both charges' relaxations, the points of both curves, and the searches for lower electronic states (156 atoms): 189 s on one H200.", "HSE06 relaxation of the perfect supercell, and band edges in the primitive cell, in our DFT code (156 atoms): 19 s on one H200.", "HSE06 electron–phonon couplings with the band edges in our DFT code (156 atoms): 104 s on one H200.", "DD-r²SCAN in our DFT code: both charges' relaxations, the points of both curves, and the searches for lower electronic states (156 atoms): 205 s on one H200.", "DD-r²SCAN relaxation of the perfect supercell, and band edges in the primitive cell, in our DFT code (156 atoms): 17 s on one H200.", "HISS in our DFT code: both charges' relaxations, the points of both curves, and the searches for lower electronic states (156 atoms): 257 s on one H200.", "HISS relaxation of the perfect supercell, and band edges in the primitive cell, in our DFT code (156 atoms): 28 s on one H200.", "r²SCAN in our DFT code: both charges' relaxations, the points of both curves, and the searches for lower electronic states (156 atoms): 942 s on 32 vCPUs (Intel Xeon).", "r²SCAN relaxation of the perfect supercell, and band edges in the primitive cell, in our DFT code (156 atoms): 12 s on one H200."]}